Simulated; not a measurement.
{"formula": "Fe2Co", "space_group": "P2_1/m", "property": "orbital make-up of the electronic states", "method": {"name": "r²SCAN, with Löwdin's projections of the states", "program": "our DFT code", "known_error": "In our tests on 61 crystals, our DFT code and VASP agreed within 0.05 eV on a centre and 1 point on a share nine times in ten, but another choice of orbitals often changes a share by 10 to 60% of itself, and typically moves a centre by 0.1 eV, or by 0.3 for an early metal's d and 0.7 for a metal's p."}, "notes": ["Our DFT code projects the states on free atoms' orbitals, made orthogonal by Löwdin's method, and our own script averages over energy, so counts and shares are approximate.", "A shell's centre is the mean energy of the middle 80% of its filled states, over all its element's atoms, and its marks are the means around their 10% and 90% points. Its count includes its share of the bonds, so a formally empty shell has one too.", "Energies are from the Fermi level, and states are counted down to −12 eV. A shell may have gaps between its marks, so its centre is a mean and needn't be a level. Weight in a distant band can pull a mark far out, and the centre too.", "Densities of states are of both spins, and are converged to about 5%, except beside narrow peaks and in dips. Those at the Fermi level are averaged over about 0.1 eV, so beside a steep edge they take in its tail.", "The rest of the states lies in shells that aren't named, such as most elements' outer s, or in no orbital, as between the atoms. Most metals' empty p shells aren't projected on, so their neighbours' counts and shares take in part of that weight.", "The remaining notes are on the crystal's structure and ground state.", "r²SCAN puts the magnetic metals Cr, Fe and Co too low in energy beside many of their compounds, so one that has been made can seem unstable, most of all where that element is among its competing phases.", "r²SCAN can give a metal moments that are too large, or that the real one lacks, and can choose the wrong order."], "caution": "The crystal's structure or ground state is in some doubt; see the notes after the results.", "structure": {"cell": {"a": 2.464, "b": 4.004, "c": 6.965, "beta": 90.25}, "sites": [["Fe", "2e", -0.0076, 0.25, 0.2558], ["Fe", "2e", 0.6605, 0.25, 0.9163], ["Co", "2e", 0.3327, 0.25, 0.5843]], "relaxed_in": "r²SCAN", "starting_structure": "a calculated one from the Alexandria database"}, "values": {"filled_shells": {"Fe 3d": {"electrons_per_atom": 6.8, "centre_eV": -2.62, "lower_mark_eV": -4.8, "upper_mark_eV": -1.0}, "Co 3d": {"electrons_per_atom": 7.7, "centre_eV": -3.04, "lower_mark_eV": -5.0, "upper_mark_eV": -1.4}}, "states_at_the_fermi_level_per_eV_per_atom": 0.36, "mean_states_per_eV_per_atom_in_ranges_from_the_fermi_level": {"−1.5 to 0 eV": 0.97, "−0.3 to 0 eV": 0.37, "0 to 0.3 eV": 0.42, "0 to 1.5 eV": 0.74}, "shares_at_the_fermi_level_percent": {"Fe 3d": 52, "Co 3d": 26, "the rest": 22}, "states_at_the_fermi_level_per_eV_per_atom_of_its_element": {"Fe 3d": 0.28, "Co 3d": 0.28}}, "ground_state": {"method": "r²SCAN", "program": "our DFT code", "energy_above_hull_meV_per_atom": 64, "magnetic_order": "ferromagnetic"}, "notes_on_the_results": {"notes": ["Within 1.5 eV of the Fermi level the density of states, per eV and atom and averaged over about 0.1 eV, is highest (1.68) at −1.45 eV. Within 1.5 eV of the Fermi level it is lowest (0.36) at −0.10 eV.", "The remaining notes are on the crystal's structure and ground state.", "Another structure of this formula, one from Alexandria in space group Cmmm, lies 62 meV per atom below the crystal."]}, "run_times": {"this_property": ["Our DFT code, r²SCAN single point with density of states (6 atoms, 630 k-points, 4,160-point k-mesh for the density of states, spin-polarised): 52 s on 16 vCPUs (Intel Xeon)."]}}